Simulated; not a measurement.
{"formula": "BaCoTaO5", "space_group": "C2/c", "property": "relaxed structure and formation energy", "method": {"name": "r²SCAN+U (U = 2.3 eV on Co)", "program": "dft", "known_error": "On oxides and halides with a U in our tests, it missed measured formation enthalpies by 0.03 eV per atom and volumes by 1% on average. Its competing phases and elements may have used any of our builds. Put on one zero, their energies agreed within 0.13 meV per atom in nine of ten, but about one magnetic run in fifty ended in another state."}, "notes": ["A learned potential took the relaxation's first steps, and DFT finished it. No distortion of lower symmetry was looked for, except any that an order of spins or orbitals brings, so the crystal may be unstable against one.", "The values with spin–orbit coupling rest on a further run, with no atom moved and the spins started along c. All the others leave it out.", "The hull is built from a list of measured and predicted phases of these elements, in the same method. Most of those were relaxed by a learned potential and then loosely by DFT, which in a few left the potential's cell as it was.", "The energies of the metals with a U, and of O₂, F₂ and Cl₂, each have a shift that is fitted to measured formation enthalpies.", "A label such as O1 counts that element's sites, in the structure's order.", "The formation energy is relative to bcc Ba, Co's fitted energy, bcc Ta and O₂'s fitted energy.", "Our list of phases has no other structure of this formula, so none was compared.", "Its gap is called direct or indirect in the zone of the magnetic cell, which is twice as large as the crystal's primitive cell and folds its bands.", "In our tests on oxides, the gap in r²SCAN with a U missed measured ones by 0.5 eV on average, and was about as often too wide as too narrow.", "r²SCAN+U can choose the wrong magnetic order, or give one to a crystal that really has none."], "caution": "Some of these results are doubtful; see the notes after them.", "structure": {"cell": {"a": 6.89, "b": 9.598, "c": 7.521, "beta": 111.81}, "sites": [["Ba", "4e", 0, 0.3307, 0.25], ["Co", "4e", 0, 0.6843, 0.25], ["Ta", "4a", 0, 0, 0], ["O", "4e", 0, 0.0562, 0.25], ["O", "8f", 0.0826, 0.1932, 0.5967], ["O", "8f", 0.1994, 0.438, 0.9126]], "relaxed_in": "r²SCAN+U (U = 2.3 eV on Co)", "before_relaxation": {"source": "a calculated one from the Alexandria database", "space_group": "C2/c", "cell": {"a": 7.005, "b": 9.667, "c": 7.618, "beta": 112.38}, "sites": [["Ba", "4e", 0, 0.3298, 0.25], ["Co", "4e", 0, 0.6841, 0.25], ["Ta", "4a", 0, 0, 0], ["O", "4e", 0, 0.0543, 0.25], ["O", "8f", 0.0809, 0.1942, 0.5961], ["O", "8f", 0.2005, 0.4382, 0.9093]]}}, "values": {"formation_energy_eV_per_atom": -2.638, "energy_above_hull_meV_per_atom": 82, "band_gap_eV": 1.41, "gap_is_direct": false, "least_direct_gap_eV": 1.49, "density_g_per_cm3": 6.58, "volume_Å3_per_atom": 14.43, "magnetic_order": "antiferromagnetic", "kind_of_order_is_decided_in_this_method": true, "net_moment_μB_per_formula_unit": 0.0, "formation_energy_with_spin_orbit_eV_per_atom": -2.636, "band_gap_with_spin_orbit_eV": 1.41, "dimensions_of_bonding": 3, "is_polar": false, "nearest_neighbours_Å": {"Co–O": 1.87, "Ta–O": 1.96, "Ba–O": 2.63}, "neighbours": {"Ba": "9 O (7 at 2.63 to 2.79 and 2 at 3.46 Å) and 1 Co at 3.39 Å [2 more O at 3.78 Å]", "Co": "4 O (2 at 1.87 and 2 at 1.88 Å) [CoO₄ tetrahedron, angles 102 to 119°]", "Ta": "6 O (2 at 1.96, 2 at 2.00 and 2 at 2.02 Å) [TaO₆ octahedron]", "O1": "2 Ta at 1.96 Å (148° apart) and 1 Ba at 2.63 Å", "O2": "1 Co at 1.88 Å, 1 Ta at 2.00 Å (Co–O–Ta 134°) and 2 Ba at 2.68 and 2.79 Å", "O3": "1 Co at 1.87 Å, 1 Ta at 2.02 Å (Co–O–Ta 144°) and 2 Ba at 2.66 and 3.46 Å"}, "shortest_distances_of_other_pairs_Å": {"Co–Ta": 3.57, "Ba–Ta": 3.64, "Ta–Ta": 3.76}, "lowest_mixture_of_other_formulas": [{"formula": "Ba5Ta4O15", "space_group": "P-3m1", "share_of_atoms": 0.5, "formation_energy_eV_per_atom": -3.408, "structure_is_from": "the Materials Project"}, {"formula": "Co3O4", "space_group": "Fd-3m", "share_of_atoms": 0.292, "formation_energy_eV_per_atom": -1.309, "structure_is_from": "the Materials Project"}, {"formula": "BaTa2O6", "space_group": "Pbam", "share_of_atoms": 0.188, "formation_energy_eV_per_atom": -3.382, "structure_is_by_analogy": true}, {"formula": "O2", "share_of_atoms": 0.021}], "energy_above_that_mixture_meV_per_atom": 82}, "notes_on_the_results": {"notes": ["In a separate calculation of its elastic constants at 0 K, a strain lowered the structure's energy, so it came out mechanically unstable. These values are for it undistorted.", "Through its 9 O, Ba shares edges with 4 Ba, 3 Co and 4 Ta, and corners with 2 Co and 2 Ta. Through its 4 O, Co shares edges with 3 Ba, and corners with 2 Ba and 4 Ta. Through its 6 O, Ta shares edges with 4 Ba, and corners with 2 Ba, 4 Co and 2 Ta (Ta–O–Ta 148°).", "Occupations of the d shells' natural orbitals, out of 1 for each spin, with U = 2.3 eV on Co: Co, majority 1.00 × 2, 0.99 × 3 and minority 0.99, 0.31, 0.27, 0.24, 0.17.", "The electrons with a U may settle in several states, and this is the lowest that a search found in this cell."]}, "run_times": {"relaxation_and_ground_state": ["The learned potential PET-OMat, first guess at the structure, which DFT may not use (16 atoms): 12 s on 4 vCPUs (Intel Xeon).", "r²SCAN+U single point, 10 runs (spin-polarised): from 20 s (16 atoms, 45 k-points) to 30 s (32 atoms, 12 k-points, light settings) on 4 vCPUs (AMD EPYC), summing to 4.1 min.", "r²SCAN+U single point, 10 runs (spin-polarised): from 12 s (32 atoms, 24 k-points, light settings) to 59 s (32 atoms, 90 k-points) on 16 vCPUs (AMD EPYC), summing to 3.9 min.", "r²SCAN+U search for the lowest filling of the orbitals, 2 runs (spin-polarised, light settings): 28 s (32 atoms, 6 k-points) and 3.8 min (16 atoms, 18 k-points) on 4 vCPUs (AMD EPYC).", "r²SCAN+U relaxation (16 atoms, 45 k-points, spin-polarised, 6 steps): 18 s on 16 vCPUs (AMD EPYC).", "r²SCAN+U single point (16 atoms, 45 k-points, light settings): 15 s on 4 vCPUs (AMD EPYC).", "r²SCAN+U single point with band energies, 4 runs (32 atoms, spin-polarised): from 20 s (16 k-points, bands at 13 k-points) to 90 s (90 k-points, bands at 71 k-points) on 16 vCPUs (AMD EPYC), summing to 3.6 min.", "r²SCAN+U+SOC single point with band energies (32 atoms, 16 k-points, bands at 13 k-points): 52 s on 16 vCPUs (AMD EPYC).", "Together these used 2.9 vCPU-hours."]}}